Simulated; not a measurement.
{"subject": "Diffusion of one Ti adatom on Cu(111) under 1.5% of biaxial tension", "series": ["Adatoms on Cu(111) under 1.5% of biaxial tension, in which the adatom changes", "Ti adatoms on Cu(111), under strain, in which the biaxial strain changes"], "substrate": "The cell has Cu₆₄ and one adatom, in 10.22 × 10.22 Å at 60°, and is 21.7 Å high. It was cut from the fcc crystal (a = 3.561 Å in r²SCAN+rVV10), with close-packed rows along x, and its lowest 32 atoms are held. The clean slab was relaxed in each semilocal method, also from one random shake, which found nothing lower by over 0.02 eV. No other reconstruction was tried, whatever the real face does.", "method": {"r²SCAN+rVV10": "Plane-wave PAW in the DFT code, with a cutoff of 450 eV (the middle of a smooth one), 3 × 3 k-points centred on Γ, Gaussian smearing of 0.15 eV extrapolated to zero, and a dipole correction. Spin is collinear, with a free moment. Each site and saddle is converged to 0.03 eV/Å on DFT's own forces, and each saddle's DFT curvature along its path is negative or nearly zero, unless a doubt says otherwise. Forces had an SCF tolerance of 1e-6 eV an atom, which is looser than the default. Each energy had the default, and the program's search for lower electronic states.", "PBEsol": "Converged in the same way at its own lattice constant (+0.1%), with a cutoff of 420 eV. Its points began at r²SCAN+rVV10's, and it had no search of its own for other sites or paths.", "RPBE": "Converged in the same way at its own lattice constant (+3.2%), with a cutoff of 420 eV. r²SCAN+rVV10's points didn't give its barriers, so it had a search of its own, from those paths.", "search": "The learned potential PET-MAD-S v1.6.0 and then PET-OMat-S v1.0.0, corrected to this case's 15 r²SCAN+rVV10 points, proposed the structures. From 6 unlike places it found 2 sites and traced 2 paths between sites, and 6 exchanges with one surface atom, of which DFT followed the lowest if it came within about 0.6 eV of the hops. Every energy here is DFT's, but which sites a saddle joins, and the stability of each point in other directions, rest on that corrected potential. An exchange that DFT didn't follow can still end far below the adatom's lowest site.", "left_out": "The energies have no zero-point or thermal part, and no spin–orbit coupling. The cell is neutral, and the surface has no defects but those named."}, "known_errors": ["No measurement on a strained, capped, alloyed or partly covered metal was compared. Against 87 measured barriers on flat faces, mostly of metals, r²SCAN+rVV10's median error is 26% (0.08 eV), more often too high than too low, which misses our mark of 20%. Between cases that share an adatom or a substrate and differ by over 0.1 eV, it has the right order in 169 of 186 pairs, with a mean error of 47% of the mean difference. The measurements have errors too, and those of different laboratories sometimes differ severalfold. On the 67 that all three have, the median errors are 25% in r²SCAN+rVV10, 26% in PBEsol and 19% in RPBE.", "Against 26 measured adsorption energies of metal atoms, nearly all on metals, r²SCAN+rVV10's median error is 26% (0.53 eV; always guessing the measured median gives 15%), and it binds too strongly in 21. That misses our mark of 10%.", "A harder search from other starts, begun on another potential, was made for 24 random cases of this sort. It changed none of 31 barriers by over 0.03 eV, and 2 more had a value in only one of the searches. Rearranged structures are only met by chance, and it met one over 0.1 eV below the usual search's lowest in 1 of those cases. In one its lowest site was 1.6 eV (20%) higher.", "In 15 random cases on flat metals, two more layers with a finer k-mesh and more vacuum changed barriers by a mean of 0.01 eV (2% of their mean size) and at most 0.03 eV, and adsorption energies by a mean of 0.04 eV (1% or less of their mean size) and at most 0.14 eV. In 1 case the larger cell gave no barrier. In one more the two cells' lowest sites were unlike structures, 2.8 eV apart.", "In 11 random cases on flat metals, a wider cell changed barriers by a mean of 0.01 eV (3% of their mean size) and at most 0.07 eV, and adsorption energies by a mean of 0.04 eV (1% of their mean size) and at most 0.11 eV. In one more the two cells' lowest sites were unlike structures, 1.1 eV apart."], "meanings": "An adsorption energy is from the clean slab and the free atom, and is negative where the atom binds. A barrier for hopping is the highest saddle on the lowest route that was found from the adatom's lowest site to a copy of it, less that site's energy. A structure counts as rearranged, and not as a site, if an atom of the slab has left its place, or if the adatom lies over 2 Å below where it would touch the slab from above (by covalent radii).", "energies_eV": {"barrier for hopping, in the easiest direction": {"r²SCAN+rVV10": 0.013, "PBEsol": 0.021, "RPBE": 0.008}, "adsorption energy": {"r²SCAN+rVV10": -3.42, "PBEsol": -3.868, "RPBE": -2.93}}, "agreement_between_methods": ["The barrier for hopping spans 0.013 eV among these 3 methods, or 93% of their mean size.", "The adsorption energy spans 0.938 eV among these 3 methods, or 28% of their mean size.", "They agree on the sign of each energy that more than one of them gives."], "rates_per_second": {"about": "At 25, 100, 250 and 400 °C, for crossing one copy of that saddle from the site that its barrier counts from, by transition-state theory with no tunnelling or recrossing. Every method takes r²SCAN+rVV10's prefactors, which treat the adatom alone, on a held slab, as a quantum harmonic oscillator. The prefactors haven't been checked against measurements, and an error of 0.1 eV in a barrier changes a rate 49-fold at 25 °C and 5.6-fold at 400 °C.", "hopping, in the easiest direction": {"prefactor": "1.8e12, 1.8e12, 1.8e12, 1.8e12 (from vibrations of 2.4, 2.5 and 6.1 THz at the site, and 3.3 and 6.2 THz across the saddle)", "note": "The barrier is under 3 kT from 25 °C in r²SCAN+rVV10, PBEsol and RPBE. The motion is then no longer by separate hops, and the rate is only a scale.", "r²SCAN+rVV10": "1.1e12, 1.2e12, 1.4e12, 1.5e12", "PBEsol": "8.1e11, 9.6e11, 1.2e12, 1.3e12", "RPBE": "1.4e12, 1.4e12, 1.5e12, 1.6e12", "fastest_over_slowest": "1.7, 1.5, 1.3, 1.3"}}, "routes_in_r²SCAN+rVV10": {"barrier for hopping, in the easiest direction": "Routes of this height span the whole plane. On the corrected potential one of them has 3 moves, of 1.2, 0.4 and 1.2 Å, and advances by (1.3, 2.2) Å."}, "sites_and_saddles_in_r²SCAN+rVV10": {"lowest site": {"place": "an hcp hollow (above an atom of the second layer)", "nearest_neighbours_A": "2 Cu at 2.47, 1 Cu at 2.48", "height_over_the_clean_slab's_outermost_atom_A": 1.9, "most_displaced_atom_of_the_slab": "Cu, by 0.08 Å", "adatom's_Bader_charge_e": 0.96, "adatom's_Hirshfeld_moment_muB": 1.89, "cell's_moment_muB": 2.17, "change_in_the_work_function_eV": -1.15, "atoms_around_the_adatom_A": "Ti 0.00 0.00 0.00; Cu 0.02 -1.53 -1.94; Cu -1.31 0.78 -1.94; Cu 1.35 0.78 -1.93; Cu -2.51 -1.45 -1.85; Cu 2.55 -1.45 -1.85; Cu 0.02 2.94 -1.85; Cu 0.02 0.01 -3.92"}, "saddle of the hop": {"energy_over_the_lowest_site_eV": 0.013, "place": "a bridge", "nearest_neighbours_A": "2 Cu at 2.42, 1 Cu at 2.73", "height_over_the_clean_slab's_outermost_atom_A": 1.91, "most_displaced_atom_of_the_slab": "Cu, by 0.12 Å", "adatom's_Bader_charge_e": 0.96, "adatom's_Hirshfeld_moment_muB": 1.9, "cell's_moment_muB": 2.19, "change_in_the_work_function_eV": -1.15, "adatom's_rough_share_of_the_motion_along_the_path": 0.94, "atoms_around_the_adatom_A": "Ti 0.00 0.00 0.00; Cu -0.53 1.27 -1.99; Cu 0.84 -1.10 -1.99; Cu -1.73 -1.00 -1.85; Cu 2.02 1.16 -1.82; Cu -3.04 1.18 -1.87; Cu -0.49 -3.23 -1.88; Cu 0.79 3.41 -1.89; Cu 3.35 -1.03 -1.89; Cu 0.79 0.45 -3.94"}}, "in_the_other_searches": {"RPBE": {"lowest site": {"place": "0.3 Å from an hcp hollow (above an atom of the second layer)", "nearest_neighbours_A": "2 Cu at 2.47, 1 Cu at 2.62", "size_of_the_adatom's_moment_muB": 1.87}, "saddle of the easiest hop": {"place": "0.4 Å from a bridge", "nearest_neighbours_A": "2 Cu at 2.47, 1 Cu at 2.65", "size_of_the_adatom's_moment_muB": 1.87}}}, "clean_surface": {"work_function_eV": {"r²SCAN+rVV10": 4.88, "PBEsol": 4.89, "RPBE": 4.53}, "top_layer's_d_band_centre_from_the_Fermi_level_eV": {"r²SCAN+rVV10": {"Cu": -2.57}}}, "free_atom": {"moment_muB": {"r²SCAN+rVV10": 4.0, "PBEsol": 4.0, "RPBE": 3.7}, "note": "Each is that method's lowest state, while the real atom has 2 unpaired electrons (by ASE's table)."}, "run_times": ["r²SCAN+rVV10 relaxation of a bulk metal in the DFT code (1 atoms): 8 s on 8 vCPUs (AMD EPYC).", "r²SCAN+rVV10 relaxation of a clean slab (64 atoms): 277 s on 16 vCPUs (AMD EPYC).", "search for sites and paths on the learned potential PET-MAD-S v1.6.0 (65 atoms): 266 s on 8 vCPUs (Intel Xeon).", "r²SCAN+rVV10 single points that steer the search in the DFT code, 3 runs (65 atoms): 127 to 1,075 s each on 16 vCPUs (AMD EPYC, Intel Xeon).", "search for sites and paths on the learned potential PET-OMat-S v1.0.0, corrected to the DFT points so far, 6 runs (65 atoms): 102 to 290 s each on 8 vCPUs (AMD EPYC).", "r²SCAN+rVV10 points that settle a minimum, and its search for lower states, in the DFT code, 2 runs (65 atoms): 294 to 694 s each on 16 vCPUs (AMD EPYC).", "r²SCAN+rVV10 points that settle a saddle, and its search for lower states, in the DFT code, 2 runs (65 atoms): 1,197 to 1,904 s each on 16 vCPUs (Intel Xeon).", "r²SCAN+rVV10 single point of a clean slab, with the search for lower states, in the DFT code (64 atoms): 398 s on 16 vCPUs (AMD EPYC).", "r²SCAN+rVV10 states of a free atom in the DFT code (1 atoms): 146 s on 8 vCPUs (AMD EPYC).", "r²SCAN+rVV10 single points for the adatom's vibrations in the DFT code, 2 runs (65 atoms): 502 to 2,351 s each on 16 vCPUs (AMD EPYC, Intel Xeon).", "PBEsol relaxation of a bulk metal in the DFT code (1 atoms): 7 s on 8 vCPUs (AMD EPYC).", "PBEsol relaxation of a clean slab, 2 runs (64 atoms): 25 to 278 s each on 16 vCPUs (AMD EPYC).", "PBEsol single point of a clean slab, with the search for lower states, in the DFT code (64 atoms): 299 s on 16 vCPUs (AMD EPYC).", "PBEsol states of a free atom in the DFT code (1 atoms): 24 s on 8 vCPUs (AMD EPYC).", "PBEsol points that settle a minimum, and its search for lower states, in the DFT code, 2 runs (65 atoms): 263 to 379 s each on 16 vCPUs (AMD EPYC, Intel Xeon).", "PBEsol points that settle a saddle, and its search for lower states, in the DFT code, 2 runs (65 atoms): 244 to 559 s each on 16 vCPUs (AMD EPYC).", "RPBE relaxation of a bulk metal in the DFT code (1 atoms): 6 s on 8 vCPUs (AMD EPYC).", "RPBE relaxation of a clean slab, 2 runs (64 atoms): 23 to 258 s each on 16 vCPUs (AMD EPYC).", "RPBE single point of a clean slab, with the search for lower states, in the DFT code (64 atoms): 257 s on 16 vCPUs (AMD EPYC).", "RPBE states of a free atom in the DFT code (1 atoms): 65 s on 8 vCPUs (AMD EPYC).", "RPBE points that settle a minimum, and its search for lower states, in the DFT code, 3 runs (65 atoms): 183 to 490 s each on 16 vCPUs (AMD EPYC).", "RPBE points that settle a saddle, and its search for lower states, in the DFT code, 5 runs (65 atoms): 438 to 893 s each on 16 vCPUs (AMD EPYC, Intel Xeon).", "RPBE single points that steer the search in the DFT code (65 atoms): 99 s on 16 vCPUs (AMD EPYC)."]}